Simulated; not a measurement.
{"formula": "ScMn6Ge6", "space_group": "P6/mmm", "property": "orbital make-up of the electronic states", "method": {"name": "r²SCAN, with Löwdin's projections of the states", "program": "our DFT code", "known_error": "In our tests on 61 crystals, our DFT code and VASP agreed within 0.05 eV on a centre and 1 point on a share nine times in ten, but another choice of orbitals often changes a share by 10 to 60% of itself, and typically moves a centre by 0.1 eV, or by 0.3 for an early metal's d and 0.7 for a metal's p."}, "notes": ["Our DFT code projects the states on free atoms' orbitals, made orthogonal by Löwdin's method, and our own script averages over energy, so counts and shares are approximate.", "A shell's centre is the mean energy of the middle 80% of its filled states, over all its element's atoms, and its marks are the means around their 10% and 90% points. Its count includes its share of the bonds, so a formally empty shell has one too.", "Energies are from the Fermi level, and states are counted down to −12 eV, or −17 for Sc 3d, Ge 4s and Ge 4p. A shell may have gaps between its marks, so its centre is a mean and needn't be a level. Weight in a distant band can pull a mark far out, and the centre too.", "Densities of states are of both spins, and are converged to about 5%, except beside narrow peaks and in dips. Those at the Fermi level are averaged over about 0.1 eV, so beside a steep edge they take in its tail.", "The rest of the states lies in shells that aren't named, such as most elements' outer s, or in no orbital, as between the atoms. Most metals' empty p shells aren't projected on, so their neighbours' counts and shares take in part of that weight.", "The d shell of Sc is wide enough to take in part of the neighbours' states, so its weight in the filled states and at the Fermi level can be too high.", "The remaining notes are on the crystal's structure and ground state.", "r²SCAN can give a metal moments that are too large, or that the real one lacks, and can choose the wrong order."], "structure": {"cell": {"a": 5.125, "c": 8.086}, "sites": [["Sc", "1a", 0, 0, 0], ["Mn", "6i", 0.5, 0, 0.2502], ["Ge", "2c", "1/3", "2/3", 0], ["Ge", "2d", "1/3", "2/3", 0.5], ["Ge", "2e", 0, 0, 0.3388]], "relaxed_in": "r²SCAN", "starting_structure": "a measured one from the Crystallography Open Database"}, "values": {"filled_shells": {"Sc 3d": {"electrons_per_atom": 2.0, "centre_eV": -2.21, "lower_mark_eV": -7.1, "upper_mark_eV": -0.4}, "Mn 3d": {"electrons_per_atom": 5.9, "centre_eV": -2.1, "lower_mark_eV": -4.4, "upper_mark_eV": -0.7}, "Ge 4s": {"electrons_per_atom": 1.4, "centre_eV": -9.0, "lower_mark_eV": -11.4, "upper_mark_eV": -4.3}, "Ge 4p": {"electrons_per_atom": 3.0, "centre_eV": -3.61, "lower_mark_eV": -7.6, "upper_mark_eV": -1.1}}, "states_at_the_fermi_level_per_eV_per_atom": 0.23, "mean_states_per_eV_per_atom_in_ranges_from_the_fermi_level": {"−1.5 to 0 eV": 0.92, "−0.3 to 0 eV": 0.34, "0 to 0.3 eV": 0.27, "0 to 1.5 eV": 0.5}, "shares_at_the_fermi_level_percent": {"Mn 3d": 67, "Ge 4p": 18, "Sc 3d": 10, "Ge 4s": 1, "the rest": 5}, "states_at_the_fermi_level_per_eV_per_atom_of_its_element": {"Sc 3d": 0.29, "Mn 3d": 0.34, "Ge 4s": 0.007, "Ge 4p": 0.088}}, "ground_state": {"method": "r²SCAN", "program": "our DFT code", "energy_above_hull_meV_per_atom": 3, "magnetic_order": "antiferromagnetic"}, "notes_on_the_results": {"notes": ["Within 1.5 eV of the Fermi level the density of states, per eV and atom and averaged over about 0.1 eV, is highest (1.44) at −1.00 eV. Within 1.5 eV of the Fermi level it is lowest (0.23) at the Fermi level."]}, "run_times": {"this_property": ["Our DFT code, r²SCAN single point with density of states (26 atoms, 192 k-points, 900-point k-mesh for the density of states, spin-polarised): 60 s on 16 vCPUs (AMD EPYC)."]}}